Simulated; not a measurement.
{"formula": "Cr3Mn3B8", "space_group": "Pmm2", "property": "magnetic moments under pressure", "method": {"name": "r²SCAN, from cells of slightly less and more volume with the shape and atoms relaxed, at 0 K", "program": "dft", "known_error": "In our tests of r²SCAN on three strongly magnetic metals, the net moment's fall with pressure was within 12% of the measured one in two of them, but three times too small in YFe₂, and in 29 crystals whose d ln m/d ln V was 1 or more, another meta-GGA found no magnetic order in half, and typically differed by a factor of two in the rest."}, "notes": ["The remaining notes are on the crystal's structure and ground state.", "r²SCAN puts the magnetic metals Cr, Fe and Co too low in energy beside many of their compounds, so one that has been made can seem unstable, most of all where that element is among its competing phases.", "r²SCAN can give a metal moments that are too large, or that the real one lacks, and can choose the wrong order."], "caution": "Some of these results are doubtful; see the notes after them.", "values": {"log_moment_slope_with_log_volume": 2.86, "hydrostatic_bulk_modulus_GPa": 230}, "structure": {"cell": {"a": 2.963, "b": 2.953, "c": 12.902}, "sites": [["Cr", "1a", 0, 0, 0], ["Cr", "1a", 0, 0, 0.3716], ["Cr", "1d", 0.5, 0.5, 0.5], ["Mn", "1b", 0, 0.5, 0.1838], ["Mn", "1c", 0.5, 0, 0.6842], ["Mn", "1d", 0.5, 0.5, 0.8721], ["B", "1a", 0, 0, 0.5437], ["B", "1a", 0, 0, 0.8267], ["B", "1b", 0, 0.5, 0.6193], ["B", "1b", 0, 0.5, 0.752], ["B", "1c", 0.5, 0, 0.1182], ["B", "1c", 0.5, 0, 0.251], ["B", "1d", 0.5, 0.5, 0.0435], ["B", "1d", 0.5, 0.5, 0.3261]], "relaxed_in": "r²SCAN", "starting_structure": "a calculated one from the Materials Project"}, "ground_state": {"method": "r²SCAN", "program": "dft", "energy_above_hull_meV_per_atom": 71, "magnetic_order": "ferromagnetic"}, "notes_on_the_results": {"notes": ["With 2% less and more volume (steps of 0.02 in ln V), and the shape and atoms relaxed, in the same magnetic order, the pressure changes by +4.90 and −4.29 GPa, which is a bulk modulus of 230 GPa. Each 1% of volume changes a by 0.44%, b by 0.27% and c by 0.29%.", "The integral of the spin density's size, which is 0.74 μB per atom, changes by −5.38% when squeezed and by +6.06% when stretched, so d ln m/d ln V is 2.86. The net moment changes by −0.328 and +0.350 μB per formula unit.", "Its elastic constants give a hydrostatic bulk modulus of 210 GPa instead, so the modulus and any slopes are rough."]}, "run_times": {"this_property": ["r²SCAN relaxation in a fixed cell, 6 runs (14 atoms, 780 k-points, spin-polarised): from 47 s (3 steps) to 90 s (4 steps) on 16 vCPUs (AMD EPYC), summing to 6.4 min."]}}